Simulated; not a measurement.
{"formula": "Ag5S2F", "space_group": "Cm", "property": "band gap", "method": {"name": "HSE06, without phonons or spin–orbit coupling", "program": "dft", "known_error": "In our tests HSE06 closed several narrow gaps, of up to 0.3 eV, and an optical one of 0.75 eV. A zero can also be false where the real crystal has a lower symmetry."}, "notes": ["The calculation keeps the crystal's symmetry, so it could miss a gap that needs orbitals or charges to order, or atoms to pair.", "The remaining notes are on the crystal's structure and ground state.", "r²SCAN puts Cu's and Ag's filled d levels too high, so such a compound's gap is typically 0.6 to 1.1 eV too narrow, and can close."], "values": {"band_gap_eV": 0.0}, "structure": {"cell": {"a": 8.487, "b": 8.921, "c": 3.942, "beta": 107.25}, "sites": [["Ag", "2a", 0, 0, 0], ["Ag", "2a", 0.2872, 0, 0.6087], ["Ag", "2a", 0.6371, 0, 0.8127], ["Ag", "4b", 0.441, 0.2104, 0.2482], ["S", "4b", 0.1516, 0.2246, 0.8354], ["F", "2a", 0.8361, 0, 0.3903]], "relaxed_in": "r²SCAN", "starting_structure": "a calculated one from the Alexandria database"}, "ground_state": {"method": "r²SCAN", "program": "dft", "energy_above_hull_meV_per_atom": 46, "band_gap_eV": 0.0, "magnetic_order": "none"}, "notes_on_the_results": {"notes": ["The valence and conduction bands overlap, by at least 0.04 eV."]}, "run_times": {"this_property": ["HSE06 single point with band energies (8 atoms, 105 k-points, bands at 8 k-points): 2.3 min on 16 vCPUs (AMD EPYC).", "HSE06 single point (8 atoms, 105 k-points): 60 s on 16 vCPUs (AMD EPYC).", "Together these used 53 vCPU-minutes."]}}